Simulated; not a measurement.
{"formula": "Fr4HfS4", "space_group": "I-42m", "property": "refractive index and optical absorption", "method": {"name": "r²SCAN+rVV10 by independent particles, moved to HSE06's gap, without excitons, local fields, phonons or spin–orbit coupling", "program": "dft", "known_error": "In our tests on 54 crystals with direct gaps over 1.2 eV, it missed the refractive index measured below the gap by 3% on average, while Abbe numbers were about a quarter too high, and absorption near the edge was often only half the measured."}, "notes": ["The onsets share the error of HSE06's gap. In our tests on 150 semiconductors to which it gave 1 to 4 eV, HSE06 missed the measured gap by 0.3 eV on average, and was up to about 1 eV too narrow in ionic ones.", "The remaining notes are on the crystal's structure and ground state.", "Nearly all the compounds of Fr from which the hull is built are copies of like elements' compounds, so a missing competing phase is likelier than usual.", "The gap in r²SCAN+rVV10 is typically 20 to 30% too narrow, by our tests."], "structure": {"cell": {"a": 7.125, "c": 14.079}, "sites": [["Fr", "8i", 0.194, 0.194, 0.3536], ["Hf", "2a", 0, 0, 0], ["S", "8i", 0.1926, 0.1926, 0.0995]], "relaxed_in": "r²SCAN+rVV10", "starting_structure": "a guess, made by putting other elements into another crystal's structure, with its cell estimated from like compounds, by learned potentials and a fit to DFT's volumes"}, "values": {"refractive_index_at_long_wavelengths": 1.97, "electronic_permittivity": 3.86, "refractive_index_at_589_nm": 2.04, "refractive_index_at_589_nm_by_polarisation": {"across c": 2.04, "along c": 2.05}, "birefringence_at_long_wavelengths": 0.009, "birefringence_at_589_nm": 0.01, "abbe_number": 18, "onset_of_direct_absorption_at_1_per_μm_eV": 3.87, "onset_above_band_gap_eV": 0.28, "onset_of_direct_absorption_at_10_per_μm_eV": 4.37, "direct_absorption_at_589_nm_per_μm": 0, "efficiency_of_an_ideal_solar_cell_0.5_μm_thick_by_direct_absorption_percent": 0.1}, "ground_state": {"method": "r²SCAN+rVV10", "program": "dft", "energy_above_hull_meV_per_atom": 8, "magnetic_order": "none"}, "notes_on_the_results": {"notes": ["Every transition is moved up by 0.51 eV, which makes the least direct gap 3.59 eV, as in HSE06. That is also its band gap.", "The transition across r²SCAN+rVV10's least direct gap, at Γ, is forbidden or nearly so: its Kane energy 2|p|²/m is under 0.01 eV. The first transition at that point whose mean Kane energy is 1 eV or more lies 0.81 eV higher.", "Some polarisation reaches 1 per μm at 3.86 eV, and at 4.19 eV all of them do, a spread of 0.34 eV. By axis, it is first reached at 3.86 eV across c and 4.19 eV along c.", "Up to 11 eV, the mean ε₂, smoothed by 0.1 eV, has peaks of 5.5 at 5.0 eV, 4.4 at 6.3 eV and 4.8 at 7.1 eV.", "Spin–orbit coupling, which is left out, narrows the band gap by 0.06 eV, but hardly changes the least direct one."]}, "run_times": {"this_property": ["HSE06 single point with band energies (9 atoms, 16 k-points, bands at 2 k-points): 27 s on 16 vCPUs (Intel Xeon).", "r²SCAN+rVV10 single point with independent-particle optics, 2 runs (9 atoms, 75 k-points): 92 s (1 k-point for the optics, 29 empty bands) and 6.5 min (65 empty bands, k·p interpolation between the k-points) on 4 vCPUs (Intel Xeon).", "Together these used 40 vCPU-minutes."]}}